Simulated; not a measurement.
{"fragment": "Mo(CH2CHCHCH2)", "formula": "MoC4H6", "face": "Mo(110)", "about": "Part of a network of reactions for the thermal atomic layer deposition of Mo on itself. The slab was cut from the crystal at rev-vdW-DF2's lattice (a = 3.149 Å), and is 6.7 Å thick, with its lowest 50% of atoms held. In rev-vdW-DF2's tests of this slab with Cl, CO and an adatom, a finer k-mesh than the energies' moved an energy of adsorption by up to 0.03 eV (1.5%), a wider cell (where the site was the same) by 0.02 eV (0.8%), and more held layers by 0.02 eV (0.9%), where the percentages are of those energies' mean size. ", "method": "Plane-wave PAW DFT. rev-vdW-DF2 made the structures and vibrations, from starts that learned potentials proposed, and r²SCAN+rVV10, optB88-vdW and RPBE are single points on those structures. optB88-vdW is close kin to rev-vdW-DF2, so their agreement shows little, and RPBE has no dispersion, so it binds large fragments too weakly. A star marks what is adsorbed. Each fragment is alone in its cell on a clean face, where a film that grows is crowded and rough. Energies are electronic, with no zero-point energy unless they say so. The slab is Mo64, with its lowest 32 atoms held, in a cell of 1.12 nm² by 22.5 Å, with a dipole correction. Its k-mesh is 2×2 shifted for structures and 3×3 for energies, which are extrapolated from a Gaussian smearing of 0.2 eV. Each energy had a search for lower electronic states. rev-vdW-DF2's also tested for a magnet, and the other methods have spin only where it found one. Free molecules and solids were relaxed in rev-vdW-DF2 too, in cells and meshes of their own, and each method has one cutoff for them and the slab. Atoms count as bonded within 1.22 times the sum of their covalent radii plus 0.1 Å, and hollows of different stacking aren't told apart. Wavenumbers are with the slab held still, so by the reduced mass the stretch of a bond to one of its atoms is too low, by up to about half where that atom is much the lighter.", "search": "The learned potential PET-MAD relaxed 112 starts, which were made by docking it at random sites. It then tried 96 changes to the lowest. Another learned potential relaxed 144 more starts. DFT relaxed 5 of the proposed structures.", "known_errors": ["Against 9 binding energies of H, O and small molecules on Ru, Rh and Ir, derived from measurements, the mean absolute error was 0.33 eV (29% of the mean size) in rev-vdW-DF2, 0.49 (43%) in r²SCAN+rVV10, 0.33 (29%) in optB88-vdW and 0.29 (25%) in RPBE. In rev-vdW-DF2, all of them were too strong. RPBE's error is mostly that of NH₃ and two alkanes, which it binds too weakly or not at all. In rev-vdW-DF2, 7 differences between them of over 0.2 eV (0.61 on average) were 25% off, and 100% had the right sign. So rev-vdW-DF2 missed our pass mark (0.2 eV and 25%, with differences under 50% off and 85% right in sign). Trends between faces are barely tested. No measured case had a halogen, a precursor or a large ligand, or was on Mo or a compound.", "In all 26 whole reactions that were checked against tabulated enthalpies (of metal halides, carbonyls and RuO₄), all four methods put the way from the gaseous precursor to the film too far uphill, by a mean 1.6 to 1.9 eV a molecule (47% to 57% of the mean size). Their spread doesn't show this error, and how it's shared among the steps is unknown.", "A random 75 early fragments were searched again, about three times as hard and from another seed. In rev-vdW-DF2 that found a state over 0.1 eV lower (3% of a mean formation energy) in 6 of them, by at most 0.8 eV. The larger ones among them had had about 50 to 65 starts on PET-MAD, where later ones have 112."], "first_starts_that_became_something_else_on_PET-MAD": {"Mo(CH2CHCCH2)* + H*": 7, "Mo(CH2CHCHCH)* + H*": 1}, "formation_energy_eV": {"reaction": "Mo(solid) + 4 CH4(g) → Mo(CH2CHCHCH2)* + 5 H2(g)", "rev-vdW-DF2": 2.94, "r²SCAN+rVV10": 3.22, "optB88-vdW": 3.02, "RPBE": 4.57, "range": "1.63 eV, 47% of their mean size (0.28 eV without RPBE)", "signs": "agree"}, "in_rev-vdW-DF2": {"bonded": "Mo to 4 Mo; C to 1 Mo (×2); C to 3 Mo (×2); H to 1 Mo (×2)", "bonds_to_the_slab_Å": {"Mo1–Mo(s)": [2.39, 2.4, 2.76, 2.97], "C2–Mo(s)": [2.28], "C5–Mo(s)": [2.36, 2.53, 2.6], "H6–Mo(s)": [2.1], "C7–Mo(s)": [2.17], "C9–Mo(s)": [2.38, 2.38, 2.42], "H10–Mo(s)": [2.1]}, "own_bonds_Å": {"Mo1–C2": 2.38, "Mo1–H4": 2.08, "C2–C5": 1.49, "C5–H6": 1.14, "C5–C7": 1.45, "C7–C9": 1.47, "C9–H10": 1.15}, "bader_charge_e": -1.11, "bader_charges_e": {"Mo1": 0.1, "C2": -0.33, "C5": -0.28, "C7": -0.17, "C9": -0.42}, "work_function_eV": {"clean": 4.84, "with_it": 4.05}, "d_band_centre_of_the_bonded_atoms_when_clean_eV": -0.21, "largest_move_of_a_slab_atom_Å": 0.2, "wavenumbers_cm-1": "101 127 156 209 225 236 313 337 365 461 475 517 612 658 708 885 979 1003 1051 1080 1090 1115 1150 1213 1277 1310 1363 2427 2486 2580 2761 2987 3052", "poses_and_their_eV_above_it_on_the_structures_mesh": [["Mo to 4 Mo; C to 1 Mo (×2); C to 3 Mo (×2); H to 1 Mo (×2)", 0.0], ["Mo to 4 Mo; C to 1 Mo (×2); C to 2 Mo; C to 3 Mo; H to 1 Mo", 0.12], ["Mo to 4 Mo; C to 3 Mo; H to 1 Mo; C to 1 Mo (×2); C to 2 Mo", 0.29], ["Mo to 4 Mo; C to 2 Mo (×2); C to 3 Mo; H to 1 Mo; C to 1 Mo", 0.35], ["Mo to 4 Mo; C to 3 Mo (×2); C to 1 Mo (×2); H to 1 Mo", 0.4]], "structure_Å": "Mo1 0.00 0.00 1.86; C2 1.52 -1.75 2.41; H3 2.45 -1.52 2.97; H4 0.66 -1.52 3.11; C5 1.43 -3.16 1.96; H6 0.37 -3.59 2.08; C7 2.49 -4.11 2.24; H8 3.30 -3.85 2.93; C9 2.33 -5.50 1.78; H10 1.31 -5.95 2.06; H11 3.12 -6.16 2.22; Mo(s) -1.00 -1.20 0.05; Mo(s) -1.93 1.34 0.04; Mo(s) 1.80 -1.29 0.20; Mo(s) 0.87 1.31 0.04; Mo(s) -0.11 -3.75 0.04; Mo(s) 2.69 -3.86 0.09; Mo(s) 0.88 -6.38 0.05; Mo(s) 3.64 -6.42 0.02"}, "run_times": ["a search for a fragment's poses with the learned potential PET-MAD (75 atoms): 614 s on 16 vCPUs (AMD EPYC).", "relaxations with a learned potential, and not DFT (75 atoms): 9 s on one shared H100.", "rev-vdW-DF2 relaxation of a slab, 6 runs (64 to 75 atoms): 29 to 276 s each on 16 vCPUs (AMD EPYC).", "rev-vdW-DF2 single point on a slab, with a search for lower electronic states, 3 runs (64 to 75 atoms): 19 to 400 s each on 16 vCPUs (AMD EPYC).", "r²SCAN+rVV10 single point on a slab, with a search for lower electronic states, 2 runs (64 to 75 atoms): 123 to 212 s each on 16 vCPUs (AMD EPYC).", "optB88-vdW single point on a slab, with a search for lower electronic states, 2 runs (64 to 75 atoms): 37 to 80 s each on 16 vCPUs (AMD EPYC).", "RPBE single point on a slab, with a search for lower electronic states, 2 runs (64 to 75 atoms): 32 to 61 s each on 16 vCPUs (AMD EPYC).", "rev-vdW-DF2 force constants of an adsorbate by finite differences in the DFT code, 2 runs (75 atoms): 475 to 692 s each on 16 vCPUs (AMD EPYC)."]}